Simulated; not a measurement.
{"formula": "ZrTiAl4", "space_group": "F-43m", "property": "plasma frequency and Fermi velocity", "method": {"name": "r²SCAN", "program": "The DFT code and BoltzTraP2 26.3.1", "known_error": "In our tests on 28 metals, its plasma frequencies missed the measured ones by 13% in the median and were mostly too high, most of all in the magnets Fe and FeSn, at 1.7 and 2.6 times the measured."}, "notes": ["BoltzTraP2 interpolated the bands from 8436 irreducible k-points. The sums over the Fermi surface are at 300 K, without spin–orbit coupling. The plasma frequency is Drude's, unscreened. All electrons are taken to have one mean free path λ, which isn't calculated. Correlations that make electrons heavier are left out."], "structure": {"cell": {"a": 7.38}, "sites": [["Zr", "4a", 0, 0, 0], ["Ti", "4c", 0.25, 0.25, 0.25], ["Al", "16e", 0.6249, 0.6249, 0.6249]], "relaxed_in": "r²SCAN", "starting_structure": "a calculated one from the Alexandria database"}, "values": {"plasma_frequency_eV": 1.56, "rms_fermi_velocity_1e5_m_per_s": 3.13, "resistivity_times_mean_free_path_1e-16_ohm_m2": 70.2}, "ground_state": {"method": "r²SCAN", "program": "dft", "energy_above_hull_meV_per_atom": 51, "magnetic_order": "none"}, "notes_on_the_results": {"notes": ["On their own k-mesh, these sums have 0.16 states per eV and atom at the Fermi level."]}, "run_times": {"this_property": ["r²SCAN single point with band energies, 9 runs (6 atoms, 432 k-points): from 10 s (bands at 35 k-points) to 65 s (bands at 320 k-points) on 4 vCPUs (Intel Xeon), summing to 5.4 min.", "r²SCAN single point with band energies, 10 runs (6 atoms, 432 k-points): from 10 s (bands at 455 k-points) to 28 s (bands at 1,406 k-points) on 16 vCPUs (Intel Xeon), summing to 3.1 min.", "BoltzTraP2, band interpolation and Boltzmann transport, 6 runs (6 atoms, 5 bands): from 4 s (195 irreducible k-points) to 2.5 min (3,107 irreducible k-points) on 4 vCPUs (Intel Xeon), summing to 3.3 min.", "BoltzTraP2, band interpolation and Boltzmann transport (6 atoms, 5 bands, 8,436 irreducible k-points): 13 min on 32 vCPUs (AMD EPYC).", "Together these used 8.3 vCPU-hours."]}}